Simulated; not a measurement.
{"capacitor": "A film of tetragonal (P4mm) BaTiO₃ (001), 16 cation planes thick, ending in TiO₂ below and BaO above, at the polar bulk's lattice, between Rh(001) electrodes", "model": "It's a periodic stack at 0 K, which starts as one domain with abrupt, coherent interfaces, though the search may move their outermost anions. One slab of the electrode joins the film's top to the next image's bottom, which shorts the capacitor. The cell's area is 15.7 Å², each plane has 1 of the film's cations, and the electrodes are strained onto it. All but three planes at each face of the film move sideways as one, so in its middle the octahedra can't tilt, nor the film polarise in its plane. Each electrode is centred on the fourfold axis of a simple perovskite's cell, and the stack is held to whatever symmetry it has.", "method": "Plane-wave PAW DFT in VASP 6.6.1 at 520 eV, with 9 irreducible k-points, Gaussian smearing of 0.15 eV and no spin. For each face the learned potential PET-MAD proposed structures, from the registries that keep a simple perovskite's fourfold axis, at one orientation of the electrode. Where it found several low ones, they were ranked by three DFT steps each, in a film of 9 cation planes whose middle was held as in the bulk. The whole stack's atoms and its third cell vector were then relaxed in r²SCAN+rVV10, with PET-MAD proposing the steps. Every other method is a single point on that structure. A barrier is the distance from the Fermi level to the film's band edge, extrapolated to its outermost cations along the straight line of the electrostatic potential at its middle's atoms, whose slope is the field. In a polar (001) fluorite that line is fitted with a tail from each face, which falls to 31% a plane, so its field is the one that the middle would have without the faces' distortions. r²SCAN+rVV10's edges are those of a crystal that repeats the film's middle, on a Γ-centred mesh and without spin–orbit coupling. Each other method's edges are those, moved by its difference from r²SCAN+rVV10 in the bulk. r²SCAN+rVV10, PBEsol, LDA and RPBE, whose gaps are too small, are each self-consistent in the whole stack, as is TASK, whose gap is wider. The values with HSE06's edges keep r²SCAN+rVV10's potential and Fermi level in the stack. The polarisation is the Berry phase of the crystal that repeats the middle, and the displacement field adds the electrons' response to the film's field, by PBEsol's optical permittivity. A layer's offset is null where it lacks a fifth or more of the bulk's anions. A contact is a pair within 1.2 times the sum of its covalent radii, and isn't a bond where anions lie between two metals.", "known_errors": "These ideal interfaces miss our marks against measured ones, which are rough, oxidised and full of defects. Our 52 barriers with HSE06's edges are a mean of 0.6 eV (28%) off, counting three that we couldn't calculate as wholly wrong, and their changes between electrodes 0.47 eV (94%), with 71% of signs right. In GaN the Fermi level always came out too near the valence band, by up to 1.2 eV. In our own tests, HSE06 in the whole stack differed from its edges alone by a mean of 0.15 eV, and by up to 0.7 (25%). An electrode twice as thick moved two stacks' barriers by up to 0.07 eV (3%), and Quantum ESPRESSO matched VASP's PBEsol barriers to a mean of 0.01 eV (under 1%). The barriers' changes on switching also miss our mark. Eight are a mean of 0.7 eV (130%) from measured ones, which is worse than guessing no change. SrRuO₃'s screening length on BaTiO₃ is 2.1 and 3.4 times two measured ones. An electrode twice as thick moved two stacks' changes by 0.05 eV (14 and 10%). Faces of nearly the same energy can have very different barriers, and the search can miss a lower one. Between HfO₂, Hf₀.₅Zr₀.₅O₂ and ZrO₂ on one electrode, beyond the usual shift between those films, 30% of the barriers differed by over 0.25 eV (14% of their mean), and the worst by 2.5 eV, which can reverse the change on switching. So such a difference may come from the face that was found, and not from the film or electrode.", "numerical_checks": {"polarised_upwards": "The relaxation took 5 DFT points, and left a largest force of 0.017 eV/Å. A single point with spin ended with moments of up to 0.56 µB, on Rh, and an energy 0.018 eV a cell lower. A finer k-mesh moves PBEsol's barriers by up to 0.014 eV (0.8% of its gap), and the voltage across the film from 0.315 to 0.318 V (by 1%). Spin moves r²SCAN+rVV10's barriers by up to 0.032 eV (1.4% of its gap), and the voltage across the film from 0.355 to 0.322 V (by 9%).", "polarised_downwards": "The relaxation took 12 DFT points, and left a largest force of 0.011 eV/Å. A single point with spin ended with moments of up to 0.56 µB, on Rh, and an energy 0.018 eV a cell lower. A finer k-mesh moves PBEsol's barriers by up to 0.015 eV (0.8% of its gap), and the voltage across the film from 0.284 to 0.288 V (by 2%). Spin moves r²SCAN+rVV10's barriers by up to 0.030 eV (1.4% of its gap), and the voltage across the film from 0.318 to 0.290 V (by 9%)."}, "doubts": ["Some of these results are doubtful; see the notes after them."], "the_film's_bulk": {"lattice": "stress-free", "atoms_in_its_cell": 5, "that_cell's_r²SCAN+rVV10_edges_A": [3.965, 3.965, 4.061], "angles_deg": [90.0, 90.0, 90.0], "gaps_eV": {"r²SCAN+rVV10": 2.23, "PBEsol": 1.83, "LDA": 1.78, "RPBE": 1.91, "TASK": 2.62, "HSE06": 3.33}, "the_polar_phase's_r²SCAN+rVV10_polarisation_across_the_film_uC_per_cm2": 34.4, "its_PBEsol_optical_permittivity": 5.65}, "the_electrodes": {"crystal": "fcc Rh", "face": "Rh(001)", "r²SCAN+rVV10_bulk_a_b_c_A": [3.795, 3.795, 3.795], "principal_strains_to_fit_the_film_percent": [4.5, 4.5], "atomic_planes": 5, "atoms_in_its_first_plane": {"Rh": 2}}, "polarised_upwards": {"outcome": "It stays polar, with 107% of the bulk's polarisation across its middle.", "between_the_outermost_cation_planes_A": 30.5, "barriers_at_the_bottom_and_top_eV": {"HSE06's edges on r²SCAN+rVV10's line-up": {"for_electrons": [0.83, 1.19], "for_holes": [2.51, 2.15]}, "r²SCAN+rVV10": {"for_electrons": [0.44, 0.79], "for_holes": [1.79, 1.44]}, "PBEsol": {"for_electrons": [0.31, 0.63], "for_holes": [1.52, 1.2]}, "LDA": {"for_electrons": [0.29, 0.55], "for_holes": [1.5, 1.24]}, "RPBE": {"for_electrons": [0.35, 0.66], "for_holes": [1.56, 1.25]}, "TASK": {"for_electrons": [0.59, 0.9], "for_holes": [2.04, 1.73]}, "PBEsol_on_a_finer_k-mesh": {"for_electrons": [0.3, 0.61], "for_holes": [1.53, 1.22]}, "r²SCAN+rVV10_with_spin": {"for_electrons": [0.44, 0.76], "for_holes": [1.79, 1.47]}}, "upward_field_in_the_film_MV_per_cm": {"r²SCAN+rVV10": 1.2, "PBEsol": 1.0, "LDA": 0.9, "RPBE": 1.0, "TASK": 1.0}, "r²SCAN+rVV10_in_the_middle": {"upward_polarisation_of_its_structure_at_no_field_uC_per_cm2": 36.9, "upward_displacement_field_uC_per_cm2": 37.4, "strain_across_the_film_percent": 0.2}, "r²SCAN+rVV10_cation_planes_from_the_bottom": {"height_A": [0.0, 2.0, 4.09, 6.06, 8.16, 10.13, 12.24, 14.2, 16.31, 18.27, 20.38, 22.34, 24.45, 26.42, 28.54, 30.5], "cations'_offset_above_their_layer's_anions_A": [0.09, 0.15, 0.15, 0.14, 0.15, 0.14, 0.15, 0.14, 0.15, 0.14, 0.15, 0.14, 0.15, 0.15, 0.14, 0.16], "that_offset_in_the_bulk_A": [0.14, 0.13, 0.14, 0.13, 0.14, 0.13, 0.14, 0.13, 0.14, 0.13, 0.14, 0.13, 0.14, 0.13, 0.14, 0.13], "states_at_the_Fermi_level_per_eV_and_cation": [0.16, 0.0064, 0.0069, 0.00016, 0.00029, 4.7e-06, 1.5e-05, 2e-07, 3.1e-06, 6.6e-08, 3.9e-05, 2.5e-06, 0.00058, 0.00013, 0.011, 0.017], "cations'_mean_Bader_charge_e": [2.14, 1.57, 2.28, 1.56, 2.28, 1.56, 2.28, 1.56, 2.28, 1.56, 2.28, 1.56, 2.28, 1.57, 2.27, 1.52]}, "r²SCAN+rVV10_interfaces": {"bottom": {"outermost_cations_to_the_electrode's_first_plane_A": 2.12, "that_plane's_buckling_A": 0.0, "outermost_non-metals'_heights_beyond_those_cations_A": {"O": [0.09, 0.09]}, "contacts_from_the_film_to_the_electrode": [{"pair": "O–Rh", "per_nm2": 12.7, "shortest_and_mean_A": [2.04, 2.04]}, {"pair": "Ti–Rh", "per_nm2": 25.4, "shortest_and_mean_A": [2.9, 2.91]}], "Bader_charge_of_the_electrode's_nearer_half_e_per_nm2": 1.03, "outermost_non-metals'_mean_Bader_charges_e": {"O": -1.16}, "search": "Of 4 structures relaxed on PET-MAD, no other was distinct and low enough to try in DFT."}, "top": {"outermost_cations_to_the_electrode's_first_plane_A": 3.11, "that_plane's_buckling_A": 0.07, "outermost_non-metals'_heights_beyond_those_cations_A": {"O": [-0.16]}, "contacts_from_the_film_to_the_electrode": [{"pair": "Ba–Rh", "per_nm2": 31.8, "shortest_and_mean_A": [3.15, 3.96]}], "Bader_charge_of_the_electrode's_nearer_half_e_per_nm2": -1.45, "outermost_non-metals'_mean_Bader_charges_e": {"O": -1.23}, "search": "PET-MAD relaxed 4 structures, and DFT tried 2. In J/m² over the chosen one, as the mean of both polarities, they had 0.00, 0.44 in r²SCAN+rVV10, roughly, and 0.00, 0.20 on PET-MAD."}}, "r²SCAN+rVV10_structure": {"formula": "Ti8O24Ba8Rh10", "cell_A": [[3.965, 0.0, 0.0], [0.0, 3.965, 0.0], [0.0, 1.983, 42.905]], "atoms_x_y_z_A": "Rh 1.98 1.98 -3.92; Rh 3.97 0.00 -3.89; Rh 3.97 1.98 -2.13; Rh 1.98 0.00 -2.12; O 1.98 0.00 -0.09; O 3.97 1.98 -0.09; Ti 1.98 1.98 0.00; O 1.98 1.98 1.85; Ba 3.97 0.00 2.00; O 1.98 3.97 3.94; O 3.97 1.98 3.94; Ti 1.98 1.98 4.09; O 1.98 1.98 5.92; Ba 3.97 3.97 6.06; O 1.98 3.97 8.01; O 3.97 1.98 8.01; Ti 1.98 1.98 8.16; O 1.98 1.98 9.99; Ba 3.97 0.00 10.13; O 1.98 0.00 12.08; O 3.97 1.98 12.08; Ti 1.98 1.98 12.24; O 1.98 1.98 14.06; Ba 3.97 0.00 14.20; O 1.98 0.00 16.15; O 3.97 1.98 16.15; Ti 1.98 1.98 16.31; O 1.98 1.98 18.13; Ba 3.97 3.97 18.27; O 1.98 0.00 20.22; O 3.97 1.98 20.22; Ti 1.98 1.98 20.38; O 1.98 1.98 22.20; Ba 3.97 0.00 22.34; O 1.98 0.00 24.30; O 3.97 1.98 24.30; Ti 1.98 1.98 24.45; O 1.98 1.98 26.27; Ba 3.97 0.00 26.42; O 1.98 0.00 28.40; O 3.97 1.98 28.40; Ti 1.98 1.98 28.54; O 1.98 1.98 30.34; Ba 3.97 0.00 30.50; Rh 1.98 1.98 33.58; Rh 3.97 0.00 33.64; Rh 3.97 1.98 35.31; Rh 1.98 0.00 35.32; Rh 1.98 1.98 37.17; Rh 3.97 0.00 37.17"}}, "polarised_downwards": {"outcome": "Its polarisation reversed.", "between_the_outermost_cation_planes_A": 30.46, "barriers_at_the_bottom_and_top_eV": {"HSE06's edges on r²SCAN+rVV10's line-up": {"for_electrons": [0.87, 1.19], "for_holes": [2.47, 2.15]}, "r²SCAN+rVV10": {"for_electrons": [0.48, 0.8], "for_holes": [1.75, 1.43]}, "PBEsol": {"for_electrons": [0.35, 0.63], "for_holes": [1.49, 1.2]}, "LDA": {"for_electrons": [0.32, 0.55], "for_holes": [1.46, 1.23]}, "RPBE": {"for_electrons": [0.39, 0.67], "for_holes": [1.53, 1.25]}, "TASK": {"for_electrons": [0.63, 0.91], "for_holes": [2.0, 1.72]}, "PBEsol_on_a_finer_k-mesh": {"for_electrons": [0.33, 0.62], "for_holes": [1.5, 1.21]}, "r²SCAN+rVV10_with_spin": {"for_electrons": [0.48, 0.77], "for_holes": [1.75, 1.46]}}, "upward_field_in_the_film_MV_per_cm": {"r²SCAN+rVV10": 1.0, "PBEsol": 0.9, "LDA": 0.8, "RPBE": 0.9, "TASK": 0.9}, "r²SCAN+rVV10_in_the_middle": {"upward_polarisation_of_its_structure_at_no_field_uC_per_cm2": 36.5, "upward_displacement_field_uC_per_cm2": 37.0, "strain_across_the_film_percent": 0.1}, "r²SCAN+rVV10_cation_planes_from_the_bottom": {"height_A": [0.0, 2.0, 4.08, 6.05, 8.14, 10.11, 12.21, 14.18, 16.27, 18.24, 20.34, 22.31, 24.41, 26.38, 28.5, 30.46], "cations'_offset_above_their_layer's_anions_A": [0.08, 0.14, 0.15, 0.14, 0.15, 0.14, 0.15, 0.14, 0.15, 0.14, 0.15, 0.14, 0.15, 0.15, 0.14, 0.16], "that_offset_in_the_bulk_A": [-0.14, -0.13, -0.14, -0.13, -0.14, -0.13, -0.14, -0.13, -0.14, -0.13, -0.14, -0.13, -0.14, -0.13, -0.14, -0.13], "states_at_the_Fermi_level_per_eV_and_cation": [0.16, 0.0065, 0.0069, 0.00017, 0.00029, 4.8e-06, 1.5e-05, 2.1e-07, 3.1e-06, 6.8e-08, 4e-05, 2.5e-06, 0.00058, 0.00013, 0.011, 0.017], "cations'_mean_Bader_charge_e": [2.14, 1.57, 2.28, 1.56, 2.28, 1.56, 2.28, 1.56, 2.28, 1.56, 2.28, 1.56, 2.28, 1.57, 2.27, 1.52]}, "r²SCAN+rVV10_interfaces": {"bottom": {"outermost_cations_to_the_electrode's_first_plane_A": 2.12, "that_plane's_buckling_A": 0.0, "outermost_non-metals'_heights_beyond_those_cations_A": {"O": [0.08, 0.08]}, "contacts_from_the_film_to_the_electrode": [{"pair": "O–Rh", "per_nm2": 12.7, "shortest_and_mean_A": [2.04, 2.04]}, {"pair": "Ti–Rh", "per_nm2": 25.4, "shortest_and_mean_A": [2.9, 2.9]}], "Bader_charge_of_the_electrode's_nearer_half_e_per_nm2": 1.01, "outermost_non-metals'_mean_Bader_charges_e": {"O": -1.16}, "search": "Of 4 structures relaxed on PET-MAD, no other was distinct and low enough to try in DFT."}, "top": {"outermost_cations_to_the_electrode's_first_plane_A": 3.11, "that_plane's_buckling_A": 0.07, "outermost_non-metals'_heights_beyond_those_cations_A": {"O": [-0.16]}, "contacts_from_the_film_to_the_electrode": [{"pair": "Ba–Rh", "per_nm2": 31.8, "shortest_and_mean_A": [3.15, 3.96]}], "Bader_charge_of_the_electrode's_nearer_half_e_per_nm2": -1.43, "outermost_non-metals'_mean_Bader_charges_e": {"O": -1.23}, "search": "PET-MAD relaxed 4 structures, and DFT tried 2. In J/m² over the chosen one, as the mean of both polarities, they had 0.00, 0.44 in r²SCAN+rVV10, roughly, and 0.00, 0.20 on PET-MAD."}}, "r²SCAN+rVV10_structure": {"formula": "Ba8O24Ti8Rh10", "cell_A": [[3.965, 0.0, 0.0], [0.0, 3.965, 0.0], [0.0, 1.983, 42.861]], "atoms_x_y_z_A": "Rh 1.98 0.00 -5.73; Rh 0.00 1.98 -5.73; Rh 1.98 1.98 -3.92; Rh 0.00 0.00 -3.88; Rh 1.98 0.00 -2.12; Rh 0.00 1.98 -2.12; O 1.98 0.00 -0.08; O 0.00 1.98 -0.08; Ti 1.98 1.98 0.00; O 1.98 1.98 1.85; Ba 0.00 0.00 2.00; O 1.98 0.00 3.93; O 0.00 1.98 3.93; Ti 1.98 1.98 4.08; O 1.98 1.98 5.91; Ba 0.00 0.00 6.05; O 1.98 0.00 7.99; O 0.00 1.98 7.99; Ti 1.98 1.98 8.14; O 1.98 1.98 9.97; Ba 0.00 0.00 10.11; O 1.98 0.00 12.06; O 0.00 1.98 12.06; Ti 1.98 1.98 12.21; O 1.98 1.98 14.04; Ba 0.00 0.00 14.18; O 1.98 0.00 16.12; O 0.00 1.98 16.12; Ti 1.98 1.98 16.27; O 1.98 1.98 18.10; Ba 0.00 0.00 18.24; O 1.98 0.00 20.19; O 0.00 1.98 20.19; Ti 1.98 1.98 20.34; O 1.98 1.98 22.17; Ba 0.00 0.00 22.31; O 1.98 0.00 24.26; O 0.00 1.98 24.26; Ti 1.98 1.98 24.41; O 1.98 1.98 26.23; Ba 0.00 0.00 26.38; O 1.98 0.00 28.36; O 0.00 1.98 28.36; Ti 1.98 1.98 28.50; O 1.98 1.98 30.30; Ba 0.00 0.00 30.46; Rh 1.98 1.98 33.54; Rh 0.00 0.00 33.60; Rh 0.00 1.98 35.27; Rh 1.98 0.00 35.29"}}, "notes_on_the_results": {"doubts": ["With the film polarised upwards, in LDA a band edge at a face is within 0.3 eV of the Fermi level or past it, which may pin that method there.", "With the film polarised downwards, it didn't keep its starting state throughout. Its polarisation reversed."]}, "run_times": ["r²SCAN+rVV10 relaxation of the film's bulk crystal in VASP (5 atoms): 494 s on 32 vCPUs (AMD EPYC).", "r²SCAN+rVV10, PBEsol, LDA, RPBE, TASK band edges of the film's bulk crystal in VASP (5 atoms): 51 s on 32 vCPUs (AMD EPYC).", "HSE06 band edges of the film's bulk crystal in VASP (5 atoms): 881 s on 32 vCPUs (AMD EPYC).", "r²SCAN+rVV10 Berry phases and PBEsol optical permittivity of the film's bulk crystal in VASP (5 atoms): 1,003 s on 32 vCPUs (AMD EPYC).", "r²SCAN+rVV10 relaxation of an electrode's bulk crystal in VASP (4 atoms): 387 s on 16 vCPUs (AMD EPYC).", "search for an interface's structure with the learned potential PET-MAD, 4 runs (27 to 28 atoms): 25 to 28 s each on 8 vCPUs (AMD EPYC).", "first relaxation of a capacitor with the learned potential PET-MAD, 4 runs (32 to 50 atoms): 11 to 20 s each on 8 vCPUs (AMD EPYC).", "r²SCAN+rVV10 relaxation of a capacitor in VASP, with steps from PET-MAD, 4 runs (32 to 50 atoms): 554 to 2,319 s each on 32 vCPUs (AMD EPYC, Intel Xeon).", "r²SCAN+rVV10 single point of a capacitor in VASP, with Bader charges by critic2, 2 runs (50 atoms): 314 to 336 s each on 32 vCPUs (AMD EPYC).", "PBEsol, LDA, RPBE single points of a capacitor in VASP, 2 runs (50 atoms): 526 to 572 s each on 32 vCPUs (AMD EPYC).", "PBEsol single point of a capacitor in VASP, 2 runs (50 atoms): 398 to 420 s each on 32 vCPUs (AMD EPYC).", "r²SCAN+rVV10 single point of a capacitor with spin in VASP, 2 runs (50 atoms): 861 to 1,524 s each on 32 vCPUs (AMD EPYC, Intel Xeon).", "TASK single point of a capacitor in VASP, 2 runs (50 atoms): 335 to 628 s each on 32 vCPUs (AMD EPYC).", "r²SCAN+rVV10 band edges and Berry phase of a crystal that repeats the film's middle in VASP, 2 runs (5 atoms): 67 to 85 s each on 32 vCPUs (AMD EPYC, Intel Xeon)."]}